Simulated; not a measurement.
{"material": "amorphous Tb₂O₃ on GaN", "family": "amorphous insulators on GaN and silicon carbide", "design": {"channel": "GaN", "host": "Tb", "guest": null, "share": 0.5, "nitrogen": 0}, "what": "one periodic stack of partly crystallised Tb₂O₃ and GaN(0001), with two interfaces", "formula": "Ga120Tb40H18N120O69", "method": "Quenched from the melt with the learned potential PET-MAD, and partly relaxed in r²SCAN (our DFT code) with the channel's inner planes held. The barriers use this stack's line-up, HSE06 edges for the channel, and dielectric-dependent PBE0 edges for the vibrating glass. The channel is two mirrored halves, whose backs are capped with hydrogen and face each other across a gap.", "check_against_measurements": {"summary": "Barriers for holes were compared with 18 photoemission values from three groups, mostly of simple oxides on GaN. A change of insulator within one group's values was 0.63 eV off, against 1.03 eV for predicting no change, but among the metal oxides alone it was hardly better than predicting no change. Barriers for electrons failed the same check (1.6 eV off, no better than no change), and oxynitrides, the interface's own dipole and the other properties are unchecked.", "properties": {"barrier for holes": {"bar": "missed, with an error in a change of 0.63 eV, where 0.5 was allowed and predicting no change gives 1.03", "least_change_taken_as_resolved": "0.65 eV"}}, "failed": {"barrier for electrons": "an error in a change of 1.63 eV, against a bar of 0.50 and 1.60 for predicting no change"}}, "known_limit": "Against 12 measured cases on GaN and SiC, ten of this method's conduction edges were within about 0.8 eV, as often high as low. MgO's was about 3 eV too low, and that of an oxide of Al and Ti 1.5 eV too high. So a change in the barrier for electrons between insulators was no better than predicting none. Where our DFT code holds a lanthanide's 4f shell in the core, it uses pslibrary's PAW files with an added f projector. That projector was set by agreement with VASP, so a repeat in VASP isn't wholly independent.", "caveats": ["The learned potential treated Tb as Y. DFT has Tb with its 4f shell in the core, so the edges leave out any 4f levels.", "By our own rule, a cell is partly crystallised if its cations' strongest Bragg peak is over half a perfect crystal's. Glassy ones have 0.15 to 0.4 of it, and some lie between.", "The hybrid's gaps of these glasses can miss those of real films by about 2 eV either way. Silica's is 9.9 eV against a measured 8.9 (Afanas'ev and Stesmans, 2000), and MgO's barriers on GaN are 2.3 eV for holes and 0.1 for electrons, against a measured 1.2 and 2.8 (Supardan and colleagues, 2019)."], "quench_ps": 13.8, "partly_crystallised": true, "strongest_bragg_peak_of_the_cations": 0.575, "barriers_ev": {"electrons": 0.699, "holes": 1.307}, "r2scan_gap_at_one_k_point_ev": 2.393, "largest_force_left_ev_angstrom": 0.088, "structure_from_learned_potential": {"lattice_angstrom": [[9.567, 5.524, 0.0], [-9.567, 5.524, 0.0], [0.0, 0.0, 45.58]], "sites_fractional": [["Ga", 0.0004, 0.5003, 0.607], ["Ga", 0.1786, 0.8377, 0.6166], ["Ga", 0.0019, 0.9943, 0.6176], ["Ga", 0.171, 0.3311, 0.6184], ["Ga", 0.3312, 0.6602, 0.6148], ["Ga", 0.3361, 0.1675, 0.6153], ["Ga", 0.5014, 0.4979, 0.6157], ["Ga", 0.6585, 0.8302, 0.6175], ["Ga", 0.5055, 0.0094, 0.6135], ["Ga", 0.6698, 0.3365, 0.6161], ["Ga", 0.8388, 0.6692, 0.6145], ["Ga", 0.8311, 0.1609, 0.6178], ["N", 0.1681, 0.6669, 0.6006], ["N", 0.3359, 0.0026, 0.6002], ["N", 0.1647, 0.1645, 0.6026], ["N", 0.3327, 0.4948, 0.6014], ["N", 0.4958, 0.8332, 0.6014], ["N", 0.5024, 0.3336, 0.6009], ["N", 0.6686, 0.6685, 0.6022], ["N", 0.8331, 0.995, 0.6031], ["N", 0.6758, 0.1733, 0.6009], ["N", 0.8345, 0.5009, 0.5999], ["N", 0.0085, 0.8341, 0.6016], ["N", 0.0024, 0.3316, 0.6034], ["Ga", 0.1689, 0.6692, 0.5576], ["Ga", 0.3335, 0.0005, 0.5582], ["Ga", 0.1662, 0.1661, 0.5595], ["Ga", 0.3332, 0.4987, 0.5588], ["Ga", 0.5001, 0.8336, 0.5588], ["Ga", 0.5001, 0.3333, 0.5587], ["Ga", 0.6665, 0.6673, 0.5592], ["Ga", 0.8333, 0.9987, 0.5598], ["Ga", 0.6685, 0.1682, 0.5586], ["Ga", 0.8312, 0.4998, 0.5573], ["Ga", 0.0018, 0.8343, 0.559], ["Ga", 0.0004, 0.3304, 0.5586], ["N", 0.0, 0.5, 0.5445], ["N", 0.1667, 0.8333, 0.5445], ["N", 0.0, 0.0, 0.5445], ["N", 0.1667, 0.3333, 0.5445], ["N", 0.3333, 0.6667, 0.5445], ["N", 0.3333, 0.1667, 0.5445], ["N", 0.5, 0.5, 0.5445], ["N", 0.6667, 0.8333, 0.5445], ["N", 0.5, 0.0, 0.5445], ["N", 0.6667, 0.3333, 0.5445], ["N", 0.8333, 0.6667, 0.5445], ["N", 0.8333, 0.1667, 0.5445], ["Ga", 0.0, 0.5, 0.5016], ["Ga", 0.1667, 0.8333, 0.5016], ["Ga", 0.0, 0.0, 0.5016], ["Ga", 0.1667, 0.3333, 0.5016], ["Ga", 0.3333, 0.6667, 0.5016], ["Ga", 0.3333, 0.1667, 0.5016], ["Ga", 0.5, 0.5, 0.5016], ["Ga", 0.6667, 0.8333, 0.5016], ["Ga", 0.5, 0.0, 0.5016], ["Ga", 0.6667, 0.3333, 0.5016], ["Ga", 0.8333, 0.6667, 0.5016], ["Ga", 0.8333, 0.1667, 0.5016], ["N", 0.1667, 0.6667, 0.4876], ["N", 0.3333, 1.0, 0.4876], ["N", 0.1667, 0.1667, 0.4876], ["N", 0.3333, 0.5, 0.4876], ["N", 0.5, 0.8333, 0.4876], ["N", 0.5, 0.3333, 0.4876], ["N", 0.6667, 0.6667, 0.4876], ["N", 0.8333, 1.0, 0.4876], ["N", 0.6667, 0.1667, 0.4876], ["N", 0.8333, 0.5, 0.4876], ["N", 0.0, 0.8333, 0.4876], ["N", 1.0, 0.3333, 0.4876], ["Ga", 0.1667, 0.6667, 0.4446], ["Ga", 0.3333, 1.0, 0.4446], ["Ga", 0.1667, 0.1667, 0.4446], ["Ga", 0.3333, 0.5, 0.4446], ["Ga", 0.5, 0.8333, 0.4446], ["Ga", 0.5, 0.3333, 0.4446], ["Ga", 0.6667, 0.6667, 0.4446], ["Ga", 0.8333, 1.0, 0.4446], ["Ga", 0.6667, 0.1667, 0.4446], ["Ga", 0.8333, 0.5, 0.4446], ["Ga", 0.0, 0.8333, 0.4446], ["Ga", 1.0, 0.3333, 0.4446], ["N", 0.0, 0.5, 0.4306], ["N", 0.1667, 0.8333, 0.4306], ["N", 0.0, 0.0, 0.4306], ["N", 0.1667, 0.3333, 0.4306], ["N", 0.3333, 0.6667, 0.4306], ["N", 0.3333, 0.1667, 0.4306], ["N", 0.5, 0.5, 0.4306], ["N", 0.6667, 0.8333, 0.4306], ["N", 0.5, 0.0, 0.4306], ["N", 0.6667, 0.3333, 0.4306], ["N", 0.8333, 0.6667, 0.4306], ["N", 0.8333, 0.1667, 0.4306], ["Ga", 0.0, 0.5, 0.3876], ["Ga", 0.1667, 0.8333, 0.3876], ["Ga", 0.0, 0.0, 0.3876], ["Ga", 0.1667, 0.3333, 0.3876], ["Ga", 0.3333, 0.6667, 0.3876], ["Ga", 0.3333, 0.1667, 0.3876], ["Ga", 0.5, 0.5, 0.3876], ["Ga", 0.6667, 0.8333, 0.3876], ["Ga", 0.5, 0.0, 0.3876], ["Ga", 0.6667, 0.3333, 0.3876], ["Ga", 0.8333, 0.6667, 0.3876], ["Ga", 0.8333, 0.1667, 0.3876], ["N", 0.1667, 0.6667, 0.3736], ["N", 0.3333, 1.0, 0.3736], ["N", 0.1667, 0.1667, 0.3736], ["N", 0.3333, 0.5, 0.3736], ["N", 0.5, 0.8333, 0.3736], ["N", 0.5, 0.3333, 0.3736], ["N", 0.6667, 0.6667, 0.3736], ["N", 0.8333, 1.0, 0.3736], ["N", 0.6667, 0.1667, 0.3736], ["N", 0.8333, 0.5, 0.3736], ["N", 0.0, 0.8333, 0.3736], ["N", 1.0, 0.3333, 0.3736], ["H", 0.3333, 1.0, 0.3512], ["H", 0.1667, 0.1667, 0.3512], ["H", 0.3333, 0.5, 0.3512], ["H", 0.5, 0.8333, 0.3512], ["H", 0.6667, 0.6667, 0.3512], ["H", 0.6667, 0.1667, 0.3512], ["H", 0.8333, 0.5, 0.3512], ["H", 0.0, 0.8333, 0.3512], ["H", 1.0, 0.3333, 0.3512], ["Ga", 0.9939, 0.492, 0.9987], ["Ga", 0.1689, 0.8318, 0.0009], ["Ga", 0.9916, 0.0047, 0.0019], ["Ga", 0.1683, 0.3361, 0.9987], ["Ga", 0.3274, 0.6702, 0.9996], ["Ga", 0.3203, 0.1586, 0.0028], ["Ga", 0.5031, 0.5062, 0.9992], ["Ga", 0.6534, 0.8317, 0.9992], ["Ga", 0.5, 0.0114, 0.9992], ["Ga", 0.6665, 0.3434, 0.9996], ["Ga", 0.8436, 0.6779, 0.9999], ["Ga", 0.8321, 0.1682, 0.9992], ["N", 0.1581, 0.6605, 0.0143], ["N", 0.3321, 0.9994, 0.0154], ["N", 0.1602, 0.1695, 0.0153], ["N", 0.3358, 0.5056, 0.0131], ["N", 0.4922, 0.8389, 0.014], ["N", 0.493, 0.3329, 0.0131], ["N", 0.6697, 0.6713, 0.0129], ["N", 0.8214, 0.998, 0.0143], ["N", 0.6687, 0.1758, 0.0133], ["N", 0.8343, 0.5057, 0.0137], ["N", 0.0061, 0.8431, 0.0147], ["N", 0.9996, 0.3307, 0.0139], ["Ga", 0.1653, 0.6653, 0.0568], ["Ga", 0.3336, 0.9993, 0.0576], ["Ga", 0.1655, 0.1675, 0.0575], ["Ga", 0.3336, 0.5006, 0.0563], ["Ga", 0.4988, 0.8341, 0.0566], ["Ga", 0.4995, 0.3336, 0.0566], ["Ga", 0.6674, 0.6676, 0.0563], ["Ga", 0.8311, 0.9998, 0.0569], ["Ga", 0.6671, 0.1677, 0.0564], ["Ga", 0.8341, 0.5009, 0.0566], ["Ga", 0.0012, 0.8347, 0.0572], ["Ga", 0.0001, 0.3329, 0.0565], ["N", 0.0, 0.5, 0.071], ["N", 0.1667, 0.8333, 0.071], ["N", 0.0, 0.0, 0.071], ["N", 0.1667, 0.3333, 0.071], ["N", 0.3333, 0.6667, 0.071], ["N", 0.3333, 0.1667, 0.071], ["N", 0.5, 0.5, 0.071], ["N", 0.6667, 0.8333, 0.071], ["N", 0.5, 0.0, 0.071], ["N", 0.6667, 0.3333, 0.071], ["N", 0.8333, 0.6667, 0.071], ["N", 0.8333, 0.1667, 0.071], ["Ga", 0.0, 0.5, 0.114], ["Ga", 0.1667, 0.8333, 0.114], ["Ga", 0.0, 0.0, 0.114], ["Ga", 0.1667, 0.3333, 0.114], ["Ga", 0.3333, 0.6667, 0.114], ["Ga", 0.3333, 0.1667, 0.114], ["Ga", 0.5, 0.5, 0.114], ["Ga", 0.6667, 0.8333, 0.114], ["Ga", 0.5, 0.0, 0.114], ["Ga", 0.6667, 0.3333, 0.114], ["Ga", 0.8333, 0.6667, 0.114], ["Ga", 0.8333, 0.1667, 0.114], ["N", 0.1667, 0.6667, 0.128], ["N", 0.3333, 1.0, 0.128], ["N", 0.1667, 0.1667, 0.128], ["N", 0.3333, 0.5, 0.128], ["N", 0.5, 0.8333, 0.128], ["N", 0.5, 0.3333, 0.128], ["N", 0.6667, 0.6667, 0.128], ["N", 0.8333, 1.0, 0.128], ["N", 0.6667, 0.1667, 0.128], ["N", 0.8333, 0.5, 0.128], ["N", 0.0, 0.8333, 0.128], ["N", 1.0, 0.3333, 0.128], ["Ga", 0.1667, 0.6667, 0.1709], ["Ga", 0.3333, 1.0, 0.1709], ["Ga", 0.1667, 0.1667, 0.1709], ["Ga", 0.3333, 0.5, 0.1709], ["Ga", 0.5, 0.8333, 0.1709], ["Ga", 0.5, 0.3333, 0.1709], ["Ga", 0.6667, 0.6667, 0.1709], ["Ga", 0.8333, 1.0, 0.1709], ["Ga", 0.6667, 0.1667, 0.1709], ["Ga", 0.8333, 0.5, 0.1709], ["Ga", 0.0, 0.8333, 0.1709], ["Ga", 1.0, 0.3333, 0.1709], ["N", 0.0, 0.5, 0.185], ["N", 0.1667, 0.8333, 0.185], ["N", 0.0, 0.0, 0.185], ["N", 0.1667, 0.3333, 0.185], ["N", 0.3333, 0.6667, 0.185], ["N", 0.3333, 0.1667, 0.185], ["N", 0.5, 0.5, 0.185], ["N", 0.6667, 0.8333, 0.185], ["N", 0.5, 0.0, 0.185], ["N", 0.6667, 0.3333, 0.185], ["N", 0.8333, 0.6667, 0.185], ["N", 0.8333, 0.1667, 0.185], ["Ga", 0.0, 0.5, 0.2279], ["Ga", 0.1667, 0.8333, 0.2279], ["Ga", 0.0, 0.0, 0.2279], ["Ga", 0.1667, 0.3333, 0.2279], ["Ga", 0.3333, 0.6667, 0.2279], ["Ga", 0.3333, 0.1667, 0.2279], ["Ga", 0.5, 0.5, 0.2279], ["Ga", 0.6667, 0.8333, 0.2279], ["Ga", 0.5, 0.0, 0.2279], ["Ga", 0.6667, 0.3333, 0.2279], ["Ga", 0.8333, 0.6667, 0.2279], ["Ga", 0.8333, 0.1667, 0.2279], ["N", 0.1667, 0.6667, 0.242], ["N", 0.3333, 1.0, 0.242], ["N", 0.1667, 0.1667, 0.242], ["N", 0.3333, 0.5, 0.242], ["N", 0.5, 0.8333, 0.242], ["N", 0.5, 0.3333, 0.242], ["N", 0.6667, 0.6667, 0.242], ["N", 0.8333, 1.0, 0.242], ["N", 0.6667, 0.1667, 0.242], ["N", 0.8333, 0.5, 0.242], ["N", 0.0, 0.8333, 0.242], ["N", 1.0, 0.3333, 0.242], ["H", 0.3333, 1.0, 0.2643], ["H", 0.1667, 0.1667, 0.2643], ["H", 0.3333, 0.5, 0.2643], ["H", 0.5, 0.8333, 0.2643], ["H", 0.6667, 0.6667, 0.2643], ["H", 0.6667, 0.1667, 0.2643], ["H", 0.8333, 0.5, 0.2643], ["H", 0.0, 0.8333, 0.2643], ["H", 1.0, 0.3333, 0.2643], ["O", 0.9768, 0.4563, 0.9588], ["Tb", 0.8155, 0.9561, 0.6834], ["O", 0.8902, 0.7152, 0.9603], ["O", 0.8006, 0.8117, 0.8364], ["O", 0.4814, 0.0255, 0.7143], ["O", 0.1561, 0.5053, 0.9075], ["O", 0.1831, 0.8268, 0.9604], ["Tb", 0.5591, 0.2007, 0.8065], ["Tb", 0.8068, 0.9669, 0.8038], ["O", 0.5003, 0.5006, 0.6559], ["Tb", 0.6132, 0.7355, 0.8654], ["Tb", 0.576, 0.7293, 0.7389], ["Tb", 0.9624, 0.9606, 0.8692], ["O", 0.1036, 0.9456, 0.8356], ["O", 0.8415, 0.1559, 0.7794], ["O", 0.3615, 0.1577, 0.7777], ["O", 0.7287, 0.7783, 0.7754], ["O", 0.6669, 0.3934, 0.7144], ["O", 0.9383, 0.1217, 0.8381], ["O", 0.0057, 0.9697, 0.6584], ["O", 0.6256, 0.927, 0.8368], ["Tb", 0.9285, 0.836, 0.7483], ["O", 0.9026, 0.656, 0.7729], ["Tb", 0.6748, 0.1098, 0.7435], ["O", 0.2831, 0.1275, 0.9629], ["O", 0.3488, 0.3623, 0.9061], ["O", 0.4, 0.6668, 0.7729], ["Tb", 0.4385, 0.8622, 0.932], ["Tb", 0.4329, 0.8501, 0.6754], ["O", 0.8436, 0.306, 0.8975], ["Tb", 0.9902, 0.3203, 0.6857], ["O", 0.0349, 0.4775, 0.774], ["Tb", 0.6796, 0.5482, 0.6825], ["O", 0.8282, 0.1633, 0.9579], ["O", 0.127, 0.5136, 0.8323], ["O", 0.1203, 0.9299, 0.7182], ["O", 0.636, 0.5358, 0.8577], ["Tb", 0.7862, 0.9596, 0.9342], ["Tb", 0.4354, 0.83, 0.8061], ["Tb", 0.504, 0.358, 0.7474], ["Tb", 0.453, 0.3487, 0.8693], ["O", 0.6959, 0.9436, 0.7236], ["O", 0.6265, 0.8326, 0.6575], ["O", 0.2322, 0.7978, 0.7701], ["O", 0.0119, 0.0279, 0.7742], ["O", 0.2647, 0.8079, 0.8993], ["O", 0.5175, 0.5108, 0.9573], ["Tb", 0.964, 0.3217, 0.814], ["Tb", 0.3471, 0.4971, 0.8016], ["O", 0.9286, 0.1048, 0.8992], ["O", 0.6331, 0.0148, 0.9078], ["Tb", 0.0161, 0.3006, 0.9277], ["O", 0.5805, 0.3147, 0.9006], ["O", 0.3153, 0.6416, 0.6545], ["O", 0.3401, 0.1699, 0.6551], ["Tb", 0.1078, 0.9544, 0.9418], ["Tb", 0.6898, 0.2189, 0.9337], ["Tb", 0.3155, 0.9979, 0.7442], ["Tb", 0.7661, 0.1167, 0.869], ["O", 0.1711, 0.3256, 0.6599], ["O", 0.159, 0.3008, 0.7945], ["O", 0.512, 0.5286, 0.7188], ["O", 0.6597, 0.3704, 0.9592], ["Tb", 0.1854, 0.1182, 0.8052], ["O", 0.6088, 0.819, 0.9596], ["O", 0.3928, 0.7068, 0.7122], ["Tb", 0.1783, 0.1317, 0.6865], ["O", 0.9013, 0.6013, 0.9045], ["O", 0.5244, 0.0448, 0.6527], ["O", 0.3073, 0.6717, 0.9592], ["O", 0.8685, 0.2835, 0.7255], ["O", 0.6809, 0.3664, 0.6554], ["Tb", 0.3506, 0.5324, 0.9333], ["O", 0.2165, 0.8347, 0.6562], ["O", 0.5197, 0.4617, 0.7931], ["O", 0.9991, 0.1366, 0.7076], ["Tb", 0.3491, 0.5112, 0.6853], ["O", 0.2727, 0.8034, 0.8356], ["Tb", 0.0762, 0.6646, 0.8055], ["O", 0.6697, 0.316, 0.7693], ["Tb", 0.0285, 0.2356, 0.7508], ["O", 0.5073, 0.05, 0.959], ["O", 0.4534, 0.6977, 0.8995], ["O", 0.748, 0.2625, 0.8371], ["Tb", 0.8593, 0.4663, 0.7436], ["O", 0.3602, 0.2003, 0.7165], ["Tb", 0.2645, 0.9585, 0.8647], ["Tb", 0.2077, 0.62, 0.7405], ["O", 0.3904, 0.1675, 0.841], ["O", 0.173, 0.4177, 0.7202], ["Tb", 0.0829, 0.6376, 0.932], ["O", 0.4229, 0.6349, 0.8381], ["O", 0.5266, 0.0201, 0.7816], ["O", 0.78, 0.8004, 0.9022], ["O", 0.8471, 0.1535, 0.6578], ["Tb", 0.0355, 0.7704, 0.6826], ["Tb", 0.2636, 0.6396, 0.8692], ["Tb", 0.7398, 0.6211, 0.8091], ["O", 0.8848, 0.5667, 0.8303], ["Tb", 0.5189, 0.1994, 0.6815], ["O", 0.1426, 0.9993, 0.8962], ["Tb", 0.798, 0.4496, 0.8701], ["Tb", 0.443, 0.2972, 0.9406], ["O", 0.9685, 0.009, 0.9618], ["Tb", 0.7398, 0.6092, 0.9293], ["O", 0.1868, 0.3471, 0.9586], ["O", 0.806, 0.7589, 0.7082], ["O", 0.0314, 0.6036, 0.7115], ["O", 0.8604, 0.6622, 0.6538]]}, "structure_after_r2scan": {"lattice_angstrom": [[9.567, 5.524, 0.0], [-9.567, 5.524, 0.0], [0.0, 0.0, 45.58]], "sites_fractional": [["Ga", 0.0007, 0.4994, 0.6072], ["Ga", 0.1794, 0.8362, 0.6164], ["Ga", 0.0028, 0.9929, 0.6175], ["Ga", 0.1718, 0.3296, 0.6183], ["Ga", 0.3312, 0.6584, 0.6147], ["Ga", 0.3369, 0.1663, 0.6154], ["Ga", 0.503, 0.4967, 0.6158], ["Ga", 0.6586, 0.8281, 0.6175], ["Ga", 0.5063, 0.0082, 0.6136], ["Ga", 0.6708, 0.3346, 0.6163], ["Ga", 0.8395, 0.6675, 0.6142], ["Ga", 0.8314, 0.1586, 0.6179], ["N", 0.1687, 0.6655, 0.6005], ["N", 0.3371, 0.0019, 0.6003], ["N", 0.1656, 0.1632, 0.6026], ["N", 0.3341, 0.4935, 0.6015], ["N", 0.4963, 0.8319, 0.6016], ["N", 0.5036, 0.3322, 0.6011], ["N", 0.6694, 0.6672, 0.6022], ["N", 0.8334, 0.993, 0.6032], ["N", 0.6767, 0.1717, 0.6009], ["N", 0.8343, 0.4989, 0.5998], ["N", 0.0093, 0.8331, 0.6016], ["N", 0.0028, 0.3304, 0.6036], ["Ga", 0.1689, 0.6691, 0.5576], ["Ga", 0.3337, 0.0006, 0.5583], ["Ga", 0.1663, 0.1658, 0.5595], ["Ga", 0.3334, 0.4984, 0.5589], ["Ga", 0.5001, 0.8335, 0.5589], ["Ga", 0.5002, 0.3331, 0.5588], ["Ga", 0.6665, 0.6672, 0.5592], ["Ga", 0.8332, 0.9982, 0.5599], ["Ga", 0.6685, 0.168, 0.5587], ["Ga", 0.8311, 0.4995, 0.5573], ["Ga", 0.0019, 0.8342, 0.559], ["Ga", 0.0003, 0.3301, 0.5588], ["N", 0.0, 0.5, 0.5445], ["N", 0.1667, 0.8333, 0.5445], ["N", 0.0, 0.0, 0.5445], ["N", 0.1667, 0.3333, 0.5445], ["N", 0.3333, 0.6667, 0.5445], ["N", 0.3333, 0.1667, 0.5445], ["N", 0.5, 0.5, 0.5445], ["N", 0.6667, 0.8333, 0.5445], ["N", 0.5, 0.0, 0.5445], ["N", 0.6667, 0.3333, 0.5445], ["N", 0.8333, 0.6667, 0.5445], ["N", 0.8333, 0.1667, 0.5445], ["Ga", 0.0, 0.5, 0.5016], ["Ga", 0.1667, 0.8333, 0.5016], ["Ga", 0.0, 0.0, 0.5016], ["Ga", 0.1667, 0.3333, 0.5016], ["Ga", 0.3333, 0.6667, 0.5016], ["Ga", 0.3333, 0.1667, 0.5016], ["Ga", 0.5, 0.5, 0.5016], ["Ga", 0.6667, 0.8333, 0.5016], ["Ga", 0.5, 0.0, 0.5016], ["Ga", 0.6667, 0.3333, 0.5016], ["Ga", 0.8333, 0.6667, 0.5016], ["Ga", 0.8333, 0.1667, 0.5016], ["N", 0.1667, 0.6667, 0.4876], ["N", 0.3333, 1.0, 0.4876], ["N", 0.1667, 0.1667, 0.4876], ["N", 0.3333, 0.5, 0.4876], ["N", 0.5, 0.8333, 0.4876], ["N", 0.5, 0.3333, 0.4876], ["N", 0.6667, 0.6667, 0.4876], ["N", 0.8333, 1.0, 0.4876], ["N", 0.6667, 0.1667, 0.4876], ["N", 0.8333, 0.5, 0.4876], ["N", 0.0, 0.8333, 0.4876], ["N", 1.0, 0.3333, 0.4876], ["Ga", 0.1667, 0.6667, 0.4446], ["Ga", 0.3333, 1.0, 0.4446], ["Ga", 0.1667, 0.1667, 0.4446], ["Ga", 0.3333, 0.5, 0.4446], ["Ga", 0.5, 0.8333, 0.4446], ["Ga", 0.5, 0.3333, 0.4446], ["Ga", 0.6667, 0.6667, 0.4446], ["Ga", 0.8333, 1.0, 0.4446], ["Ga", 0.6667, 0.1667, 0.4446], ["Ga", 0.8333, 0.5, 0.4446], ["Ga", 0.0, 0.8333, 0.4446], ["Ga", 1.0, 0.3333, 0.4446], ["N", 0.0, 0.5, 0.4306], ["N", 0.1667, 0.8333, 0.4306], ["N", 0.0, 0.0, 0.4306], ["N", 0.1667, 0.3333, 0.4306], ["N", 0.3333, 0.6667, 0.4306], ["N", 0.3333, 0.1667, 0.4306], ["N", 0.5, 0.5, 0.4306], ["N", 0.6667, 0.8333, 0.4306], ["N", 0.5, 0.0, 0.4306], ["N", 0.6667, 0.3333, 0.4306], ["N", 0.8333, 0.6667, 0.4306], ["N", 0.8333, 0.1667, 0.4306], ["Ga", 0.0, 0.5, 0.3876], ["Ga", 0.1667, 0.8333, 0.3876], ["Ga", 0.0, 0.0, 0.3876], ["Ga", 0.1667, 0.3333, 0.3876], ["Ga", 0.3333, 0.6667, 0.3876], ["Ga", 0.3333, 0.1667, 0.3876], ["Ga", 0.5, 0.5, 0.3876], ["Ga", 0.6667, 0.8333, 0.3876], ["Ga", 0.5, 0.0, 0.3876], ["Ga", 0.6667, 0.3333, 0.3876], ["Ga", 0.8333, 0.6667, 0.3876], ["Ga", 0.8333, 0.1667, 0.3876], ["N", 0.1667, 0.6667, 0.3736], ["N", 0.3333, 1.0, 0.3736], ["N", 0.1667, 0.1667, 0.3736], ["N", 0.3333, 0.5, 0.3736], ["N", 0.5, 0.8333, 0.3736], ["N", 0.5, 0.3333, 0.3736], ["N", 0.6667, 0.6667, 0.3736], ["N", 0.8333, 1.0, 0.3736], ["N", 0.6667, 0.1667, 0.3736], ["N", 0.8333, 0.5, 0.3736], ["N", 0.0, 0.8333, 0.3736], ["N", 1.0, 0.3333, 0.3736], ["H", 0.3333, 1.0, 0.3512], ["H", 0.1667, 0.1667, 0.3512], ["H", 0.3333, 0.5, 0.3512], ["H", 0.5, 0.8333, 0.3512], ["H", 0.6667, 0.6667, 0.3512], ["H", 0.6667, 0.1667, 0.3512], ["H", 0.8333, 0.5, 0.3512], ["H", 0.0, 0.8333, 0.3512], ["H", 1.0, 0.3333, 0.3512], ["Ga", 0.9929, 0.4892, 0.9986], ["Ga", 0.1679, 0.829, 0.0012], ["Ga", 0.9919, 0.0043, 0.0017], ["Ga", 0.1693, 0.336, 0.9997], ["Ga", 0.3266, 0.6688, 0.9999], ["Ga", 0.3179, 0.1552, 0.0028], ["Ga", 0.5035, 0.5033, 0.9999], ["Ga", 0.6513, 0.8289, 0.9997], ["Ga", 0.5002, 0.012, 0.9991], ["Ga", 0.6679, 0.3426, 0.9998], ["Ga", 0.8422, 0.6777, 1.0], ["Ga", 0.8328, 0.1657, 0.9991], ["N", 0.1572, 0.6579, 0.0145], ["N", 0.3316, 0.9974, 0.0154], ["N", 0.1599, 0.1682, 0.0156], ["N", 0.3375, 0.5059, 0.0134], ["N", 0.4913, 0.8387, 0.0139], ["N", 0.4925, 0.3294, 0.013], ["N", 0.6689, 0.6698, 0.0134], ["N", 0.8207, 0.9954, 0.0143], ["N", 0.6701, 0.1751, 0.0132], ["N", 0.8349, 0.5061, 0.0136], ["N", 0.0059, 0.8424, 0.0145], ["N", 0.9992, 0.3289, 0.0141], ["Ga", 0.1651, 0.6649, 0.0569], ["Ga", 0.3336, 0.9991, 0.0575], ["Ga", 0.1655, 0.1672, 0.0577], ["Ga", 0.3339, 0.5009, 0.0565], ["Ga", 0.4986, 0.8343, 0.0566], ["Ga", 0.4992, 0.3329, 0.0566], ["Ga", 0.6674, 0.6675, 0.0566], ["Ga", 0.8312, 0.9995, 0.0569], ["Ga", 0.6674, 0.1677, 0.0564], ["Ga", 0.8344, 0.5012, 0.0565], ["Ga", 0.0011, 0.8347, 0.0571], ["Ga", 1.0, 0.3327, 0.0566], ["N", 0.0, 0.5, 0.071], ["N", 0.1667, 0.8333, 0.071], ["N", 0.0, 0.0, 0.071], ["N", 0.1667, 0.3333, 0.071], ["N", 0.3333, 0.6667, 0.071], ["N", 0.3333, 0.1667, 0.071], ["N", 0.5, 0.5, 0.071], ["N", 0.6667, 0.8333, 0.071], ["N", 0.5, 0.0, 0.071], ["N", 0.6667, 0.3333, 0.071], ["N", 0.8333, 0.6667, 0.071], ["N", 0.8333, 0.1667, 0.071], ["Ga", 0.0, 0.5, 0.114], ["Ga", 0.1667, 0.8333, 0.114], ["Ga", 0.0, 0.0, 0.114], ["Ga", 0.1667, 0.3333, 0.114], ["Ga", 0.3333, 0.6667, 0.114], ["Ga", 0.3333, 0.1667, 0.114], ["Ga", 0.5, 0.5, 0.114], ["Ga", 0.6667, 0.8333, 0.114], ["Ga", 0.5, 0.0, 0.114], ["Ga", 0.6667, 0.3333, 0.114], ["Ga", 0.8333, 0.6667, 0.114], ["Ga", 0.8333, 0.1667, 0.114], ["N", 0.1667, 0.6667, 0.128], ["N", 0.3333, 1.0, 0.128], ["N", 0.1667, 0.1667, 0.128], ["N", 0.3333, 0.5, 0.128], ["N", 0.5, 0.8333, 0.128], ["N", 0.5, 0.3333, 0.128], ["N", 0.6667, 0.6667, 0.128], ["N", 0.8333, 1.0, 0.128], ["N", 0.6667, 0.1667, 0.128], ["N", 0.8333, 0.5, 0.128], ["N", 0.0, 0.8333, 0.128], ["N", 1.0, 0.3333, 0.128], ["Ga", 0.1667, 0.6667, 0.1709], ["Ga", 0.3333, 1.0, 0.1709], ["Ga", 0.1667, 0.1667, 0.1709], ["Ga", 0.3333, 0.5, 0.1709], ["Ga", 0.5, 0.8333, 0.1709], ["Ga", 0.5, 0.3333, 0.1709], ["Ga", 0.6667, 0.6667, 0.1709], ["Ga", 0.8333, 1.0, 0.1709], ["Ga", 0.6667, 0.1667, 0.1709], ["Ga", 0.8333, 0.5, 0.1709], ["Ga", 0.0, 0.8333, 0.1709], ["Ga", 1.0, 0.3333, 0.1709], ["N", 0.0, 0.5, 0.185], ["N", 0.1667, 0.8333, 0.185], ["N", 0.0, 0.0, 0.185], ["N", 0.1667, 0.3333, 0.185], ["N", 0.3333, 0.6667, 0.185], ["N", 0.3333, 0.1667, 0.185], ["N", 0.5, 0.5, 0.185], ["N", 0.6667, 0.8333, 0.185], ["N", 0.5, 0.0, 0.185], ["N", 0.6667, 0.3333, 0.185], ["N", 0.8333, 0.6667, 0.185], ["N", 0.8333, 0.1667, 0.185], ["Ga", 0.0, 0.5, 0.2279], ["Ga", 0.1667, 0.8333, 0.2279], ["Ga", 0.0, 0.0, 0.2279], ["Ga", 0.1667, 0.3333, 0.2279], ["Ga", 0.3333, 0.6667, 0.2279], ["Ga", 0.3333, 0.1667, 0.2279], ["Ga", 0.5, 0.5, 0.2279], ["Ga", 0.6667, 0.8333, 0.2279], ["Ga", 0.5, 0.0, 0.2279], ["Ga", 0.6667, 0.3333, 0.2279], ["Ga", 0.8333, 0.6667, 0.2279], ["Ga", 0.8333, 0.1667, 0.2279], ["N", 0.1667, 0.6667, 0.242], ["N", 0.3333, 1.0, 0.242], ["N", 0.1667, 0.1667, 0.242], ["N", 0.3333, 0.5, 0.242], ["N", 0.5, 0.8333, 0.242], ["N", 0.5, 0.3333, 0.242], ["N", 0.6667, 0.6667, 0.242], ["N", 0.8333, 1.0, 0.242], ["N", 0.6667, 0.1667, 0.242], ["N", 0.8333, 0.5, 0.242], ["N", 0.0, 0.8333, 0.242], ["N", 1.0, 0.3333, 0.242], ["H", 0.3333, 1.0, 0.2643], ["H", 0.1667, 0.1667, 0.2643], ["H", 0.3333, 0.5, 0.2643], ["H", 0.5, 0.8333, 0.2643], ["H", 0.6667, 0.6667, 0.2643], ["H", 0.6667, 0.1667, 0.2643], ["H", 0.8333, 0.5, 0.2643], ["H", 0.0, 0.8333, 0.2643], ["H", 1.0, 0.3333, 0.2643], ["O", 0.9732, 0.4455, 0.9588], ["Tb", 0.8162, 0.9473, 0.6836], ["O", 0.8816, 0.7186, 0.9601], ["O", 0.8054, 0.7883, 0.8346], ["O", 0.4795, 0.0182, 0.7143], ["O", 0.1622, 0.4952, 0.9075], ["O", 0.1765, 0.8166, 0.961], ["Tb", 0.5566, 0.2124, 0.8082], ["Tb", 0.8103, 0.9553, 0.8038], ["O", 0.5046, 0.4976, 0.6559], ["Tb", 0.6156, 0.7109, 0.8634], ["Tb", 0.5707, 0.7144, 0.7414], ["Tb", 0.96, 0.9324, 0.8688], ["O", 0.1103, 0.9084, 0.8345], ["O", 0.8354, 0.1533, 0.7811], ["O", 0.3575, 0.1649, 0.779], ["O", 0.7371, 0.7673, 0.7747], ["O", 0.6644, 0.3806, 0.7168], ["O", 0.9501, 0.0915, 0.8389], ["O", 0.0072, 0.9671, 0.6584], ["O", 0.6176, 0.8898, 0.8348], ["Tb", 0.9348, 0.835, 0.7482], ["O", 0.927, 0.667, 0.7744], ["Tb", 0.6776, 0.098, 0.742], ["O", 0.2771, 0.1169, 0.9632], ["O", 0.3494, 0.3544, 0.9089], ["O", 0.4012, 0.6723, 0.7744], ["Tb", 0.4433, 0.8609, 0.9326], ["Tb", 0.4295, 0.8448, 0.6754], ["O", 0.8535, 0.2934, 0.8963], ["Tb", 0.9898, 0.3143, 0.686], ["O", 0.0329, 0.4559, 0.7707], ["Tb", 0.6828, 0.5397, 0.6829], ["O", 0.8305, 0.1537, 0.9578], ["O", 0.1595, 0.5352, 0.8276], ["O", 0.1262, 0.9343, 0.7178], ["O", 0.6498, 0.5136, 0.8537], ["Tb", 0.7835, 0.9429, 0.9339], ["Tb", 0.4394, 0.8479, 0.8023], ["Tb", 0.5005, 0.3623, 0.7486], ["Tb", 0.4435, 0.3572, 0.8684], ["O", 0.6986, 0.9306, 0.7255], ["O", 0.6248, 0.8281, 0.6575], ["O", 0.2413, 0.8047, 0.7726], ["O", 0.0137, 0.0249, 0.7748], ["O", 0.2688, 0.7994, 0.8999], ["O", 0.5209, 0.5018, 0.9584], ["Tb", 0.9562, 0.3485, 0.813], ["Tb", 0.3286, 0.4955, 0.8051], ["O", 0.9316, 0.0854, 0.8994], ["O", 0.6391, 0.0114, 0.9078], ["Tb", 0.0247, 0.2842, 0.9279], ["O", 0.5863, 0.3175, 0.9009], ["O", 0.312, 0.6365, 0.6542], ["O", 0.3401, 0.1668, 0.6552], ["Tb", 0.1023, 0.944, 0.9417], ["Tb", 0.7017, 0.2201, 0.9336], ["Tb", 0.3193, 0.005, 0.745], ["Tb", 0.7744, 0.1018, 0.869], ["O", 0.1718, 0.3212, 0.6598], ["O", 0.1538, 0.2956, 0.7958], ["O", 0.516, 0.5254, 0.7178], ["O", 0.6684, 0.3709, 0.9594], ["Tb", 0.1784, 0.114, 0.808], ["O", 0.6021, 0.8112, 0.9602], ["O", 0.3935, 0.7012, 0.7129], ["Tb", 0.1785, 0.1317, 0.6872], ["O", 0.9051, 0.5893, 0.9043], ["O", 0.5263, 0.042, 0.6528], ["O", 0.3045, 0.6672, 0.9594], ["O", 0.8633, 0.2801, 0.7255], ["O", 0.6838, 0.3609, 0.6557], ["Tb", 0.3618, 0.5325, 0.9348], ["O", 0.2182, 0.8326, 0.6559], ["O", 0.5111, 0.4829, 0.7899], ["O", 0.9952, 0.1342, 0.7082], ["Tb", 0.3502, 0.5086, 0.6852], ["O", 0.301, 0.8117, 0.838], ["Tb", 0.091, 0.7052, 0.811], ["O", 0.6836, 0.3768, 0.7783], ["Tb", 0.0285, 0.2389, 0.7528], ["O", 0.5103, 0.0538, 0.9588], ["O", 0.4657, 0.6995, 0.8999], ["O", 0.7331, 0.2372, 0.8383], ["Tb", 0.862, 0.4679, 0.7447], ["O", 0.3618, 0.1998, 0.7168], ["Tb", 0.2818, 0.9609, 0.8664], ["Tb", 0.2077, 0.6195, 0.7416], ["O", 0.3796, 0.1692, 0.8415], ["O", 0.1746, 0.4157, 0.7203], ["Tb", 0.0891, 0.6276, 0.9318], ["O", 0.4033, 0.5324, 0.8504], ["O", 0.5256, 0.0425, 0.7793], ["O", 0.7755, 0.7809, 0.9007], ["O", 0.8471, 0.1458, 0.6578], ["Tb", 0.0358, 0.7714, 0.6826], ["Tb", 0.2763, 0.6317, 0.8705], ["Tb", 0.737, 0.5941, 0.8054], ["O", 0.899, 0.5239, 0.8276], ["Tb", 0.5174, 0.1942, 0.682], ["O", 0.1454, 0.9876, 0.8956], ["Tb", 0.7929, 0.4322, 0.87], ["Tb", 0.4461, 0.2853, 0.9411], ["O", 0.9714, 0.0115, 0.9616], ["Tb", 0.7387, 0.5889, 0.9295], ["O", 0.193, 0.3469, 0.96], ["O", 0.8176, 0.7535, 0.707], ["O", 0.0332, 0.6097, 0.7132], ["O", 0.8618, 0.6565, 0.6533]]}, "definitions": "The barrier for holes is the channel's valence edge less the insulator's, and that for electrons is the insulator's conduction edge less the channel's. By our own rule, the glass's valence edge passes over one filled level for every 20 anions, which in oxides usually puts it 0.2 to 0.7 eV under the highest, and with nitrogen can put it further. Its conduction edge passes over up to as many empty levels that are spread over fewer than ten atoms.", "run_times": ["r²SCAN and HSE06 on the channel's crystal in our DFT code (4 atoms): 11 s on 16 vCPUs (Intel Xeon).", "melt, quench and vibrations of the glass with PET-MAD, 6 runs (95 atoms): 2,027 to 2,539 s each on 4 vCPUs (AMD EPYC).", "r²SCAN relaxation of the glass in our DFT code, 6 runs (95 atoms): 109 to 561 s each on 16 vCPUs (AMD EPYC, Intel Xeon).", "levels of the glass in our DFT code, once with HSE06 and twice with dielectric-dependent PBE0, 6 runs (95 atoms): 208 to 405 s each on 16 vCPUs (AMD EPYC).", "melt and quench of the insulator on the channel with PET-MAD, 10 runs (277 atoms): 827 to 2,164 s each on 16 vCPUs (AMD EPYC, Intel Xeon).", "r²SCAN relaxation of the stack in our DFT code, 10 runs (367 atoms): 367 to 754 s each on 16 vCPUs (AMD EPYC, Intel Xeon)."]}